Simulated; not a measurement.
{"material": "Pb(001) on V₂C(110) (ζ-Fe₂N structure)", "family": "metal films on conducting carbides and nitrides", "design": {"metal": "Pb(001)", "substrate": "V2C(110)"}, "interface": "Pb(001) on V₂C(110) (ζ-Fe₂N structure)", "metal_structure": "fcc", "model": "A clean film on a clean face, at 0 K. It is strained to a common cell with at least six of its atoms to a layer, and never to a smaller one or a multiple of that, even where the two lattices match, so it usually meets the face at many different sites. The work of adhesion is the work to part them, or twice the metal's surface energy if that is less. The contact angle follows from it by the Young–Dupré equation.", "method": "r²SCAN+rVV10 with PAW at 450 eV, in the DFT code. The learned potential PET-MAD searched for the face's reconstruction and the film's placing, and DFT relaxed the lowest that it found, with the ceramic's lower half held and the film's outer layers rigid. There is no dipole correction. Each material's crystal and surface energy, and an insulator's band edges, were calculated once beforehand, and aren't among this design's timed runs.", "check_against_measurements": {"summary": "The work of adhesion was compared with published wetting, mostly read at second hand (Samsonov 1980, Xiao 1996, Nicholas 1998, Frage 2002, and others). Nearly all is of liquid drops, whose works were divided by 0.78, the median ratio of the liquids' measured tensions to the calculated surface energies. Only six pairs on these crystals were scored, too few for a verdict. Changes between Ag, Cu, Co and Ni on TiN were 0.89 J/m² off, against 1.68 for predicting none. The one change of substrate was 2.7 J/m² off, against a single doubtful angle for Co on ZrN, so the least change is supported only for a change of metal. On TiN and TiC, Ag, Cu, Co and Sn came out 0.5 to 1.2 J/m² too high. Pairs that reacted in the laboratory or were disputed were left out, though some are allowed here, such as Co on TiC. The angle was not scored, and the height is unchecked. Those six are all on the rock salt structure. Two that were found later, Cu on Mo₂C and Ag on Ti₂SnC, were missed by 0.1 and 0.2 J/m². The second was calculated to wet fully, so its value is just twice silver's surface energy. The other structures are unchecked, as are films of Sb, Bi and compounds.", "properties": {"work of adhesion": {"bar": "missed, with an error in a change of 1.30 J/m² where at most 0.45 was allowed, on 4 independent changes where 8 were needed", "least_change_taken_as_resolved": "1.5 J/m²"}}}, "caution": "Some of these results are doubtful; see the notes after them.", "work_of_adhesion_J_per_m2": 0.93, "work_to_part_J_per_m2": 2.13, "work_to_part_before_sides_relax_J_per_m2": 2.67, "work_to_part_by_PET_MAD_J_per_m2": 1.59, "given_back_as_sides_relax_J_per_m2": {"film": 0.32, "ceramic": 0.22}, "contact_angle_degrees": 0, "metal_surface_energy_J_per_m2": 0.47, "ceramic_surface_energy_mean_of_both_faces_J_per_m2": 3.64, "first_layer_above_highest_ceramic_atom_angstrom": 1.76, "first_layer_to_nearest_ceramic_atom": {"Pb–V": {"least_angstrom": 2.69, "mean_angstrom": 2.8, "film_atoms": 6, "film_atoms_near_the_least": 6, "near_means_within_angstrom": 0.35}, "Pb–C": {"least_angstrom": 2.5, "mean_angstrom": 3.12, "film_atoms": 6, "film_atoms_near_the_least": 1, "near_means_within_angstrom": 0.35}}, "in_the_top_angstrom_of_a_cell_of_the_bare_face": "4 V and 2 C", "area_angstrom2": 72.8, "film_principal_strains": [0.0081, -0.0196], "angle_as_laid_between_film_shortest_in_plane_bond_and_face_shortest_repeat_degrees": 44.2, "k_mesh": [5, 2, 1], "crystals": ["V₂C is indexed in Pbcn, with a = 4.503 Å, b = 5.727 Å, c = 4.994 Å, as DFT relaxed it. It started from the Crystallography Open Database's entry 1533881, which PET-MAD relaxed first."], "structure_relaxed_by_PET_MAD": {"cell_angstrom": [[0.0, 4.994, 0.0], [-14.571, 0.0, 0.0], [0.0, 0.0, 30.273]], "elements": ["V", "V", "V", "V", "V", "V", "V", "V", "C", "C", "C", "C", "C", "C", "C", "C", "V", "V", "V", "V", "V", "V", "V", "V", "V", "V", "V", "V", "V", "V", "V", "V", "C", "C", "C", "C", "C", "C", "C", "C", "V", "V", "V", "V", "V", "V", "V", "V", "V", "V", "V", "V", "V", "V", "V", "V", "C", "C", "C", "C", "C", "C", "C", "C", "V", "V", "V", "V", "V", "V", "V", "V", "Pb", "Pb", "Pb", "Pb", "Pb", "Pb", "Pb", "Pb", "Pb", "Pb", "Pb", "Pb", "Pb", "Pb", "Pb", "Pb", "Pb", "Pb", "Pb", "Pb", "Pb", "Pb", "Pb", "Pb"], "positions_angstrom": [[-3.346, 2.138, 5.5], [-10.632, 2.138, 5.5], [-6.988, 0.359, 5.5], [-14.273, 0.359, 5.5], [-4.463, 4.532, 6.363], [-11.749, 4.532, 6.363], [-0.82, 2.958, 6.362], [-8.106, 2.958, 6.362], [-6.268, 3.677, 5.989], [-13.554, 3.677, 5.989], [-2.626, 3.813, 5.989], [-9.911, 3.813, 5.989], [-0.141, 1.249, 7.144], [-7.427, 1.249, 7.144], [-3.784, 1.248, 7.144], [-11.07, 1.248, 7.144], [-1.968, 0.386, 7.074], [-9.254, 0.386, 7.074], [-5.611, 2.11, 7.074], [-12.897, 2.11, 7.074], [-3.015, 2.918, 7.968], [-10.301, 2.918, 7.968], [-6.658, 4.572, 7.967], [-13.944, 4.572, 7.967], [-0.512, 2.115, 8.883], [-7.798, 2.115, 8.883], [-4.155, 0.382, 8.883], [-11.441, 0.382, 8.883], [-1.57, 4.615, 9.702], [-8.856, 4.615, 9.702], [-5.213, 2.876, 9.702], [-12.499, 2.876, 9.702], [-7.048, 3.746, 9.756], [-14.334, 3.746, 9.756], [-3.406, 3.746, 9.756], [-10.691, 3.746, 9.756], [-0.921, 1.252, 10.642], [-8.188, 1.246, 10.664], [-4.555, 1.252, 10.666], [-11.835, 1.25, 10.651], [-6.378, 0.37, 10.695], [-13.672, 0.391, 10.663], [-2.747, 2.125, 10.691], [-10.021, 2.117, 10.691], [-3.799, 4.617, 11.552], [-11.071, 4.605, 11.528], [-0.176, 2.887, 11.517], [-7.433, 2.871, 11.564], [-4.993, 2.118, 12.44], [-12.287, 2.081, 12.424], [-1.395, 0.414, 12.416], [-8.626, 0.339, 12.416], [-6.057, 4.608, 13.401], [-13.319, 4.621, 13.147], [-2.392, 2.885, 13.368], [-9.727, 2.86, 13.343], [-4.236, 3.768, 13.335], [-11.548, 3.726, 13.305], [-0.616, 3.82, 13.274], [-7.901, 3.727, 13.37], [-5.4, 1.232, 14.286], [-12.813, 1.164, 14.298], [-1.687, 1.273, 14.275], [-9.07, 1.21, 14.182], [-3.524, 0.417, 14.3], [-10.939, 0.426, 14.173], [-7.231, 2.074, 14.283], [-14.501, 2.199, 14.12], [-0.451, 4.848, 14.965], [-8.615, 4.544, 15.038], [-4.572, 2.795, 15.001], [-12.022, 2.829, 14.999], [-17.037, 4.011, 16.662], [-14.249, 7.398, 17.003], [-20.929, 4.184, 16.559], [-18.836, 6.553, 17.534], [-26.393, 4.93, 17.013], [-23.999, 7.14, 16.497], [-16.1, 6.817, 19.581], [-13.728, 4.372, 19.716], [-21.304, 7.112, 19.693], [-18.546, 4.272, 19.801], [-25.815, 6.986, 19.667], [-23.33, 4.667, 18.748], [-16.18, 4.415, 22.296], [-13.752, 6.912, 22.296], [-21.037, 4.415, 22.296], [-18.609, 6.912, 22.296], [-25.894, 4.415, 22.296], [-23.466, 6.912, 22.296], [-16.18, 6.912, 24.773], [-13.752, 4.415, 24.773], [-21.037, 6.912, 24.773], [-18.609, 4.415, 24.773], [-25.894, 6.912, 24.773], [-23.466, 4.415, 24.773]]}, "structure_relaxed_by_DFT": {"cell_angstrom": [[0.0, 4.994, 0.0], [-14.571, 0.0, 0.0], [0.0, 0.0, 30.273]], "elements": ["V", "V", "V", "V", "V", "V", "V", "V", "C", "C", "C", "C", "C", "C", "C", "C", "V", "V", "V", "V", "V", "V", "V", "V", "V", "V", "V", "V", "V", "V", "V", "V", "C", "C", "C", "C", "C", "C", "C", "C", "V", "V", "V", "V", "V", "V", "V", "V", "V", "V", "V", "V", "V", "V", "V", "V", "C", "C", "C", "C", "C", "C", "C", "C", "V", "V", "V", "V", "V", "V", "V", "V", "Pb", "Pb", "Pb", "Pb", "Pb", "Pb", "Pb", "Pb", "Pb", "Pb", "Pb", "Pb", "Pb", "Pb", "Pb", "Pb", "Pb", "Pb", "Pb", "Pb", "Pb", "Pb", "Pb", "Pb"], "positions_angstrom": [[-3.346, 2.138, 5.5], [-10.632, 2.138, 5.5], [-6.988, 0.359, 5.5], [-14.273, 0.359, 5.5], [-4.463, 4.532, 6.363], [-11.749, 4.532, 6.363], [-0.82, 2.958, 6.362], [-8.106, 2.958, 6.362], [-6.268, 3.677, 5.989], [-13.554, 3.677, 5.989], [-2.626, 3.813, 5.989], [-9.911, 3.813, 5.989], [-0.141, 1.249, 7.144], [-7.427, 1.249, 7.144], [-3.784, 1.248, 7.144], [-11.07, 1.248, 7.144], [-1.968, 0.386, 7.074], [-9.254, 0.386, 7.074], [-5.611, 2.11, 7.074], [-12.897, 2.11, 7.074], [-3.015, 2.918, 7.968], [-10.301, 2.918, 7.968], [-6.658, 4.572, 7.967], [-13.944, 4.572, 7.967], [-0.512, 2.115, 8.883], [-7.798, 2.115, 8.883], [-4.155, 0.382, 8.883], [-11.441, 0.382, 8.883], [-1.57, 4.615, 9.702], [-8.856, 4.615, 9.702], [-5.213, 2.876, 9.702], [-12.499, 2.876, 9.702], [-7.048, 3.746, 9.756], [-14.334, 3.746, 9.756], [-3.406, 3.746, 9.756], [-10.691, 3.746, 9.756], [-0.911, 1.248, 10.64], [-8.177, 1.242, 10.659], [-4.542, 1.256, 10.662], [-11.83, 1.26, 10.647], [-6.363, 0.366, 10.712], [-13.662, 0.391, 10.66], [-2.733, 2.126, 10.695], [-10.009, 2.125, 10.707], [-3.771, 4.623, 11.547], [-11.074, 4.62, 11.519], [-0.155, 2.883, 11.511], [-7.419, 2.867, 11.559], [-4.982, 2.138, 12.426], [-12.307, 2.105, 12.412], [-1.378, 0.377, 12.385], [-8.622, 0.328, 12.401], [-6.041, 4.636, 13.347], [-13.336, 4.644, 13.144], [-2.399, 2.819, 13.316], [-9.716, 2.85, 13.27], [-4.23, 3.777, 13.319], [-11.554, 3.739, 13.284], [-0.635, 3.789, 13.27], [-7.901, 3.734, 13.354], [-5.386, 1.235, 14.26], [-12.789, 1.191, 14.276], [-1.664, 1.236, 14.253], [-9.049, 1.229, 14.158], [-3.526, 0.423, 14.28], [-10.918, 0.449, 14.106], [-7.218, 2.086, 14.231], [-14.504, 2.17, 14.104], [-0.439, 4.809, 14.961], [-8.644, 4.552, 15.021], [-4.55, 2.793, 14.983], [-11.977, 2.838, 14.976], [-16.982, 3.847, 16.575], [-14.141, 7.297, 16.962], [-20.989, 4.087, 16.467], [-18.857, 6.38, 17.327], [-26.273, 4.939, 16.906], [-23.947, 7.152, 16.455], [-16.152, 6.815, 19.473], [-13.756, 4.29, 19.572], [-21.201, 7.083, 19.596], [-18.509, 4.313, 19.672], [-25.896, 6.8, 19.601], [-23.282, 4.679, 18.759], [-16.188, 4.4, 22.077], [-13.759, 6.898, 22.077], [-21.045, 4.4, 22.077], [-18.616, 6.898, 22.077], [-25.902, 4.4, 22.077], [-23.473, 6.898, 22.077], [-16.188, 6.898, 24.554], [-13.759, 4.4, 24.554], [-21.045, 6.898, 24.554], [-18.616, 4.4, 24.554], [-25.902, 6.898, 24.554], [-23.473, 4.4, 24.554]]}, "work_of_adhesion_is_capped": "The calculated work to part is larger than the metal's own work of cohesion, so the work of adhesion is the latter. The work to part is the interface's, and a margin of under about 0.1 J/m² doesn't settle which would break first.", "notes_on_the_results": {"warnings": ["The first layer's atoms have moved sideways against one another by 0.5 Å in rms, so that layer has turned or rearranged under the rest of the film, and the results are for that structure. In PET-MAD this placing takes 1.59 J/m² to part, against a median of 1.57 for all 16."]}, "run_times": ["search of a film's placings with PET-MAD (96 atoms): 91 s on 16 vCPUs (AMD EPYC).", "r²SCAN+rVV10 relaxation of a slab, 5 runs (24 to 96 atoms): 45 to 281 s each on 16 vCPUs (AMD EPYC, Intel Xeon)."]}